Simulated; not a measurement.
{"film": "amorphous In–Zn oxide (In:Zn = 1:2)", "defect": "an oxygen vacancy", "method": "Plane-wave PAW DFT in VASP 6.6.1, with the potentials In_d, Ga_d_GW, Zn, O and H, at 450 eV, in a periodic amorphous cell of about 72 metal atoms, made self-consistent at the one k-point (¼, ¼, ¼). Each run begins with a rough one in PBEsol, which in a charged cell gives a BRMIX warning, as it starts from neutral atoms. Every run is a single point at a structure that r²SCAN relaxed in our DFT code, in a cell that a learned potential had quenched. A defect's structure is a minimum from a search about one site. It needn't be the lowest there, nor its charge the stable one. The cell has one defect for about 100 O, and a uniform background cancels any charge. Its O are matched to the perfect film's by the least movement, which also names any vacant site, and a distance from the defect is from the nearest of that site and its H. r²SCAN and LAK are meta-GGAs, and HSE06 is a screened hybrid. A quadrupole coupling, as NMR sees it, is C_Q = eQV_zz/h, where V_zz is the largest principal value in size of the electric field gradient at the nucleus, with the atoms at rest and no spin. η is that tensor's asymmetry, from 0 to 1, and near 1 the sign of C_Q means little. Q is 2.85783 for ²H, −25.58 for ¹⁷O, 772 for ¹¹⁵In, 107 for ⁷¹Ga and 122 for ⁶⁷Zn, in mb (Pyykkö, Mol. Phys. 116, 1328, 2018), the last good to 8%. The cores are frozen, so their polarisation is left out. The atoms described are any H, any hydroxyl's O, the nearest metal to any H on metal and, where electrons are trapped, the nearby metal or pair of metals whose spheres gain most s electrons in r²SCAN. Beside an H, those must also match the metals that hold the electrons in our DFT code. If that leaves no O or no metal, the most changed one is added, which is that within 4 Å whose 1s level the defect moves most, up or down. In, Ga and Zn count as bonded to O within 2.65, 2.35 and 2.5 Å, and to H within 2.45, 2.2 and 2.25, and H to O within 1.3.", "film's_making": "The film is modelled by 7 cubic, periodic and stoichiometric cells of 156 atoms, with no surface and no hydrogen of their own. A learned potential cooled each from a melt, at 10 K/ps from 1,900 to 700 K, at no pressure. 1 more of this film's cells was dropped for beginning to crystallise. r²SCAN relaxed the cells to zero pressure, though a cube keeps a shear stress of about 1 GPa, and aged them: it put a vacancy (neutral, and +2) or a proton at each O, or a hydride beside each metal atom, relaxed, undid that and relaxed again, and kept any form that was over 0.04 eV lower with no O–O or metal–metal bond. A wider search can still find lower ones. A sputtered or ALD film isn't made so, and its structure may differ.", "known_errors": "Against PySCF's r²SCAN with all electrons in 11 small molecules, the gradients at In, Ga and Zn were on average 10 to 12% too small with the usual potentials, and 2 to 4% with semicore ones, which free the next s and p shells. With either they were about 4% too small at O, and 3% too large at H. In four cells of amorphous InGaZnO₄, semicore potentials raised In's by 10%, Ga's by 9% and Zn's by 4%. No value here is corrected for that. In five defects' cells with the usual potentials, a cutoff of 600 eV or four k-points moved an element's in r²SCAN by under 1% on average. No larger cell was tried, and no second code has repeated a film.", "lab_check": "Against seven measured couplings of Zn, Ga and O in crystalline oxides and hydroxides, r²SCAN's median miss was 20%, which misses our bar of 15%, LAK's 20% and HSE06's 18%. r²SCAN's were 20 to 26% too small at three Ga, 43% at the one Zn, and up to 17% too large at three O. With semicore potentials, which we tried afterwards, its median miss was 18%. We found none at In or H, or in a film.", "series": "Quadrupole couplings: oxygen vacancies in amorphous In–Zn oxide (In:Zn = 1:2)", "cell": {"name": "cell 3, site 138", "atoms_with_no_defect": "In24 Zn48 O84", "side_Å": 12.44, "film's_density_g/cm³": 6.17}, "charge": "+2", "metals_about_the_vacant_site_in_the_perfect_film": "In2Zn2", "atoms_within_4_Å_of_the_defect_or_described_below,_by_their_numbers_in_this_cell,_xyz_in_Å": "the vacant site: 0.00 0.00 0.00; Zn 35: 0.65 -1.19 -1.84; Zn 61: 1.73 0.88 1.23; O 74: -1.58 -1.49 -0.95; O 96: -0.02 2.29 1.18; In 23: -2.31 -0.98 0.92; O 150: 1.47 -2.33 -0.55; O 125: 2.10 1.98 -0.44; O 110: -1.46 1.70 -1.87; In 2: 0.12 2.81 -0.90; Zn 42: 0.26 -2.89 0.75; O 101: 1.14 -0.66 2.77; Zn 47: -1.70 1.78 1.98; Zn 63: -1.83 -0.21 -2.59; O 81: 3.15 -0.44 0.81; O 95: -3.13 1.01 0.70; O 76: -1.90 0.02 2.78; O 84: 2.45 -0.46 -2.36; O 78: -1.30 -2.65 1.82; O 131: -0.31 -1.15 -3.45; Zn 27: 3.27 -1.51 -0.81; Zn 58: -3.28 1.54 -1.15", "nuclei": [{"nucleus": "¹⁷O of atom 74", "is": "the most changed O within 4 Å", "neighbours_(and_how_many_O_each_metal_has)": "Zn at 1.97 Å (4 O), In at 2.07 Å (5 O), Zn at 2.10 Å (5 O), Zn at 2.41 Å (4 O)", "from_the_defect_Å": 2.37, "in_the_perfect_film": "Zn at 1.92 Å (4 O), Zn at 1.98 Å (5 O), In at 2.07 Å (6 O)", "moved_from_there_Å": 0.96, "in_the_perfect_film_in_r²SCAN": {"C_Q_MHz": 4.45, "η": 0.2}, "C_Q_MHz": {"r²SCAN": 3.24, "LAK": 3.06, "HSE06": 3.39}, "η": {"r²SCAN": 0.02, "LAK": 0.07, "HSE06": 0.1}}, {"nucleus": "⁶⁷Zn of atom 35", "is": "the most changed metal within 4 Å", "neighbours": "O at 1.88, 1.91, 2.02 and 2.41 Å; nearest metal Zn at 2.77 Å", "from_the_defect_Å": 2.28, "in_the_perfect_film": "O at 1.95, 1.98, 2.02 and 2.03 Å; nearest metal Zn at 2.78 Å", "moved_from_there_Å": 0.36, "in_the_perfect_film_in_r²SCAN": {"C_Q_MHz": 17.1, "η": 0.68}, "C_Q_MHz": {"r²SCAN": 44.2, "LAK": 45.0, "HSE06": 44.8}, "η": {"r²SCAN": 0.71, "LAK": 0.7, "HSE06": 0.75}}], "other_atoms_within_4_Å": {"columns": "the atom (and its neighbours), its distance from the defect in Å, C_Q in MHz in the perfect film in r²SCAN, the same here in r²SCAN, LAK and HSE06, and η here in r²SCAN", "rows": ["Zn 61 (5 O) 2.30 -6.9 20.7 21.3 21.0 0.17", "O 96 (InZn3, was In2Zn2) 2.58 -1.72 1.85 1.64 2.01 0.76", "In 23 (5 O, was 6 O) 2.67 216 206 203 220 0.77", "O 150 (Zn4) 2.81 -2.43 3.06 3.01 3.09 0.77", "O 125 (In2Zn2) 2.92 -1.70 -1.15 -1.19 1.16 0.90", "O 110 (In2Zn2) 2.92 2.55 -2.89 -2.71 -3.03 0.72", "In 2 (5 O) 2.95 213 -146 -143 -155 0.75", "Zn 42 (3 O, was 4 O) 3.00 22.2 50.8 51.7 51.7 0.45", "O 101 (InZn3) 3.06 -2.19 -1.31 -1.17 -1.42 0.75", "Zn 47 (4 O) 3.16 26.4 20.7 21.2 21.0 0.57", "Zn 63 (5 O) 3.18 29.1 18.7 19.1 18.8 0.49", "O 81 (Zn4) 3.28 -3.37 -3.25 -3.09 -3.38 0.79", "O 95 (In2Zn2) 3.36 2.11 0.95 1.01 -0.96 0.98", "O 76 (In2Zn2) 3.36 2.51 2.05 1.97 2.13 0.88", "O 84 (InZn3) 3.44 -2.16 -2.16 -2.00 -2.36 0.43", "O 78 (In3Zn) 3.46 -2.25 1.68 1.50 1.75 0.51", "O 131 (InZn3) 3.65 -2.41 -2.62 -2.50 -2.65 0.29", "Zn 27 (4 O) 3.69 11.6 14.5 14.8 14.9 0.47", "Zn 58 (4 O) 3.81 24.8 20.8 21.2 21.2 0.55"]}, "run_times": ["r²SCAN ground state, with core levels and field gradients, in VASP, 2 runs (155 to 156 atoms): 632 to 1,220 s each on 16 vCPUs (AMD EPYC, Intel Xeon).", "LAK ground state, with core levels and field gradients, in VASP (155 atoms): 843 s on 16 vCPUs (AMD EPYC).", "HSE06 ground state, with core levels and field gradients, in VASP (155 atoms): 2,145 s on 16 vCPUs (Intel Xeon)."]}